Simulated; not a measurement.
{"formula": "GaF3", "space_group": "Pm-3m", "property": "orbital make-up of the electronic states", "method": {"name": "r²SCAN, with Löwdin's projections of the states", "program": "our DFT code", "known_error": "In our tests on 61 crystals, our DFT code and VASP agreed within 0.05 eV on a centre and 1 point on a share nine times in ten, but another choice of orbitals often changes a share by 10 to 60% of itself, and typically moves a centre by 0.1 eV, or by 0.3 for an early metal's d and 0.7 for a metal's p."}, "notes": ["Our DFT code projects the states on free atoms' orbitals, made orthogonal by Löwdin's method, and our own script averages over energy, so counts and shares are approximate.", "A shell's centre is the mean energy of the middle 80% of its filled states, over all its element's atoms, and its marks are the means around their 10% and 90% points. Its count includes its share of the bonds, so a formally empty shell has one too.", "What a shell has below the lowest energy that is counted, as in the 2s bands of N, O and F, is left out, so its count can be short.", "Energies are from the valence-band top, and states are counted down to −12 eV, or −17 for Ga 4s. A shell may have gaps between its marks, so its centre is a mean and needn't be a level. Weight in a distant band can pull a mark far out, and the centre too.", "The shares of the highest filled and the lowest empty state are means over any states that are degenerate with them. Those within 0.3 eV can differ, since a flatter band nearby can outweigh that state.", "The rest of the states lies in shells that aren't named, such as most elements' outer s, or in no orbital, as between the atoms.", "The remaining notes are on the crystal's structure and ground state.", "The gap of a halide in r²SCAN is typically 25 to 35% too narrow, by our tests."], "values": {"filled_shells": {"Ga 4s": {"electrons_per_atom": 0.4, "centre_eV": -5.65, "lower_mark_eV": -7.0, "upper_mark_eV": -3.8}, "Ga 4p": {"electrons_per_atom": 0.6, "centre_eV": -3.2, "lower_mark_eV": -5.0, "upper_mark_eV": -1.6}, "F 2p": {"electrons_per_atom": 5.6, "centre_eV": -1.58, "lower_mark_eV": -4.6, "upper_mark_eV": -0.4}}, "shares_within_0.3_eV_of_the_valence_band_top_percent": {"F 2p": 100}, "shares_within_0.3_eV_of_the_conduction_band_bottom_percent": {"Ga 4s": 76, "Ga 4p": 2, "F 2p": 2, "the rest": 20}, "shares_of_the_highest_filled_state_percent": {"F 2p": 100}, "shares_of_the_lowest_empty_state_percent": {"Ga 4s": 79, "the rest": 21}}, "structure": {"cell": {"a": 3.76}, "sites": [["Ga", "1a", 0, 0, 0], ["F", "3d", 0.5, 0, 0]], "relaxed_in": "r²SCAN", "starting_structure": "a calculated one from the Open Quantum Materials Database"}, "ground_state": {"method": "r²SCAN", "program": "our DFT code", "energy_above_hull_meV_per_atom": 29, "magnetic_order": "none"}, "notes_on_the_results": {"notes": ["The remaining notes are on the crystal's structure and ground state.", "The crystal's relaxation began in space group P321 with 12 atoms in the primitive cell, and ended within 0.03 Å of the higher symmetry of space group Pm-3m.", "The crystal lies 29 meV per atom above another structure of this formula, a measured one (COD 8100893) in space group R-3c."]}, "run_times": {"this_property": ["Our DFT code, r²SCAN single point with density of states (4 atoms, 7×7×7 k-mesh, 15×15×15 k-mesh for the density of states): 3 s on 4 vCPUs (Intel Xeon)."]}}